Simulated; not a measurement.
{"film": "amorphous In–Ga oxide (In:Ga = 1:2)", "defect": "one H in an oxygen vacancy", "method": "Plane-wave PAW DFT in VASP 6.6.1, with the potentials In_d, Ga_d_GW, Zn, O and H, at 450 eV, in a periodic amorphous cell of about 72 metal atoms, made self-consistent at the one k-point (¼, ¼, ¼). Each run begins with a rough one in PBEsol, which in a charged cell gives a BRMIX warning, as it starts from neutral atoms. Every run is a single point at a structure that r²SCAN relaxed in our DFT code, in a cell that a learned potential had quenched. A defect's structure is a minimum from a search about one site. It needn't be the lowest there, nor its charge the stable one. The cell has one defect for about 100 O, and a uniform background cancels any charge. Its O are matched to the perfect film's by the least movement, which also names any vacant site, and a distance from the defect is from the nearest of that site and its H. r²SCAN and LAK are meta-GGAs, and HSE06 is a screened hybrid. A quadrupole coupling, as NMR sees it, is C_Q = eQV_zz/h, where V_zz is the largest principal value in size of the electric field gradient at the nucleus, with the atoms at rest and no spin. η is that tensor's asymmetry, from 0 to 1, and near 1 the sign of C_Q means little. Q is 2.85783 for ²H, −25.58 for ¹⁷O, 772 for ¹¹⁵In, 107 for ⁷¹Ga and 122 for ⁶⁷Zn, in mb (Pyykkö, Mol. Phys. 116, 1328, 2018), the last good to 8%. The cores are frozen, so their polarisation is left out. The atoms described are any H, any hydroxyl's O, the nearest metal to any H on metal and, where electrons are trapped, the nearby metal or pair of metals whose spheres gain most s electrons in r²SCAN. Beside an H, those must also match the metals that hold the electrons in our DFT code. If that leaves no O or no metal, the most changed one is added, which is that within 4 Å whose 1s level the defect moves most, up or down. In, Ga and Zn count as bonded to O within 2.65, 2.35 and 2.5 Å, and to H within 2.45, 2.2 and 2.25, and H to O within 1.3.", "film's_making": "The film is modelled by 8 cubic, periodic and stoichiometric cells of 180 atoms, with no surface and no hydrogen of their own. A learned potential cooled each from a melt, at 10 K/ps from 1,900 to 700 K, at no pressure. r²SCAN relaxed the cells to zero pressure, though a cube keeps a shear stress of about 1 GPa, and aged them: it put a vacancy (neutral, and +2) or a proton at each O, or a hydride beside each metal atom, relaxed, undid that and relaxed again, and kept any form that was over 0.04 eV lower with no O–O or metal–metal bond. A wider search can still find lower ones. A sputtered or ALD film isn't made so, and its structure may differ.", "known_errors": "Against PySCF's r²SCAN with all electrons in 11 small molecules, the gradients at In, Ga and Zn were on average 10 to 12% too small with the usual potentials, and 2 to 4% with semicore ones, which free the next s and p shells. With either they were about 4% too small at O, and 3% too large at H. In four cells of amorphous InGaZnO₄, semicore potentials raised In's by 10%, Ga's by 9% and Zn's by 4%. No value here is corrected for that. In five defects' cells with the usual potentials, a cutoff of 600 eV or four k-points moved an element's in r²SCAN by under 1% on average. No larger cell was tried, and no second code has repeated a film.", "lab_check": "Against seven measured couplings of Zn, Ga and O in crystalline oxides and hydroxides, r²SCAN's median miss was 20%, which misses our bar of 15%, LAK's 20% and HSE06's 18%. r²SCAN's were 20 to 26% too small at three Ga, 43% at the one Zn, and up to 17% too large at three O. With semicore potentials, which we tried afterwards, its median miss was 18%. We found none at In or H, or in a film.", "series": "Quadrupole couplings: single H atoms in oxygen vacancies in amorphous In–Ga oxide (In:Ga = 1:2)", "cell": {"name": "cell 4, site 120", "atoms_with_no_defect": "In24 Ga48 O108", "side_Å": 13.1, "film's_density_g/cm³": 5.82}, "charge": "−1", "hydrogen_is": "H on metal", "metals_about_the_vacant_site_in_the_perfect_film": "Ga3", "atoms_within_4_Å_of_the_defect_or_described_below,_by_their_numbers_in_this_cell,_xyz_in_Å": "the vacant site: 0.27 0.04 0.26; H 179: 0.00 0.00 0.00; Ga 37: 0.02 0.51 -1.52; Ga 32: 0.41 1.23 2.02; Ga 48: 1.20 -2.20 0.49; O 142: 1.93 1.75 0.91; O 165: 2.51 -1.01 -0.05; Ga 57: 2.79 0.77 -0.35; O 92: -0.81 -0.85 -2.50; O 124: 1.73 1.13 -1.91; O 152: -1.23 1.77 -1.90; O 86: 1.34 -0.51 2.87; O 77: -1.35 0.69 2.56; O 162: -0.24 -2.51 1.67; O 168: -0.80 2.67 1.13; O 151: 0.54 -2.81 -1.15; Ga 51: -1.24 -2.38 -1.53; O 103: -3.20 0.44 0.18; Ga 39: -2.44 1.77 1.27; O 148: -2.30 -2.59 -0.03; Ga 63: -3.00 1.34 -1.48; Ga 49: 0.32 -1.97 3.36; O 130: 1.15 2.24 3.35; In 18: 1.67 3.69 -0.72; In 10: -1.16 3.77 -1.15", "about_this_form": ["A wider search in r²SCAN has since found a lower form at this site and charge.", "In r²SCAN this form's highest filled level lies over the conduction edge or within 0.3 eV of it, so in a larger cell the band may take its electrons.", "Its H is bonded as at charge +1, and metals nearby trap the two further electrons. Except in Ga-rich films with no In, such forms nearly always lie over their site's form at +1 in HSE06, even with the Fermi level at the conduction edge."], "nuclei": [{"nucleus": "²H of atom 179", "is": "an H on metal", "neighbours_(and_how_many_O_each_metal_has)": "Ga at 1.61 Å (3 O); nearest O at 2.71 and 2.76 Å", "C_Q_MHz": {"r²SCAN": 0.064, "LAK": 0.066, "HSE06": 0.065}, "η": {"r²SCAN": 0.12, "LAK": 0.12, "HSE06": 0.14}}, {"nucleus": "¹⁷O of atom 162", "is": "the most changed O within 4 Å", "neighbours_(and_how_many_O_each_metal_has)": "Ga at 1.86 Å (4 O), Ga at 1.88 Å (4 O), Ga at 1.96 Å (5 O)", "from_the_defect_Å": 2.95, "in_the_perfect_film": "Ga at 1.84 Å (4 O), Ga at 1.92 Å (5 O), Ga at 1.98 Å (6 O)", "moved_from_there_Å": 0.1, "in_the_perfect_film_in_r²SCAN": {"C_Q_MHz": 5.77, "η": 0.58}, "C_Q_MHz": {"r²SCAN": 6.23, "LAK": 5.79, "HSE06": 6.45}, "η": {"r²SCAN": 0.65, "LAK": 0.68, "HSE06": 0.63}}, {"nucleus": "⁷¹Ga of atom 37", "is": "the nearest metal to an H on metal", "neighbours": "O at 1.82, 1.86 and 1.86 Å; H at 1.61 Å; nearest metal Ga at 3.02 Å", "from_the_defect_Å": 1.61, "in_the_perfect_film": "O at 1.83, 1.83, 1.85 and 1.88 Å; nearest metal Ga at 3.01 Å", "moved_from_there_Å": 0.12, "in_the_perfect_film_in_r²SCAN": {"C_Q_MHz": 11.9, "η": 0.95}, "C_Q_MHz": {"r²SCAN": 12.3, "LAK": 12.1, "HSE06": 12.7}, "η": {"r²SCAN": 0.79, "LAK": 0.78, "HSE06": 0.78}}, {"nucleus": "¹¹⁵In of atom 18", "is": "a metal with a share of the trapped electrons", "neighbours": "O at 2.17, 2.23, 2.32 and 2.55 Å; nearest metal In at 2.86 Å", "from_the_defect_Å": 4.03, "in_the_perfect_film": "O at 2.09, 2.11, 2.14, 2.17 and 2.29 Å; nearest metal In at 3.16 Å", "moved_from_there_Å": 1.06, "s_electrons_gained_in_r²SCAN": 0.22, "in_the_perfect_film_in_r²SCAN": {"C_Q_MHz": -252, "η": 0.41}, "C_Q_MHz": {"r²SCAN": 158, "LAK": 167, "HSE06": 172}, "η": {"r²SCAN": 0.38, "LAK": 0.51, "HSE06": 0.42}}, {"nucleus": "¹¹⁵In of atom 10", "is": "a metal with a share of the trapped electrons", "neighbours": "O at 2.13, 2.18, 2.23, 2.25 and 2.55 Å; nearest metal In at 2.86 Å", "from_the_defect_Å": 4.11, "in_the_perfect_film": "O at 2.09, 2.09, 2.20, 2.26, 2.32 and 2.37 Å; nearest metal Ga at 3.10 Å", "moved_from_there_Å": 0.15, "s_electrons_gained_in_r²SCAN": 0.08, "in_the_perfect_film_in_r²SCAN": {"C_Q_MHz": -301, "η": 0.45}, "C_Q_MHz": {"r²SCAN": 317, "LAK": 320, "HSE06": 335}, "η": {"r²SCAN": 0.18, "LAK": 0.15, "HSE06": 0.16}}], "other_atoms_within_4_Å": {"columns": "the atom (and its neighbours), its distance from the defect in Å, C_Q in MHz in the perfect film in r²SCAN, the same here in r²SCAN, LAK and HSE06, and η here in r²SCAN", "rows": ["Ga 32 (5 O, was 4 O) 2.13 -28.1 -15.7 -15.8 -16.3 0.95", "Ga 48 (4 O, was 6 O) 2.44 12.0 23.8 24.0 24.7 0.53", "O 142 (In2Ga2, was In2Ga) 2.48 3.28 -3.97 -3.85 -4.09 0.84", "O 165 (Ga3, was InGa3) 2.50 2.75 -3.95 -3.72 -4.10 0.89", "Ga 57 (4 O) 2.70 -23.3 -21.9 -22.0 -22.9 0.57", "O 92 (Ga3) 2.76 5.34 4.77 4.49 4.94 0.24", "O 124 (InGa2) 2.81 5.70 5.24 5.02 5.52 0.39", "O 152 (InGa2) 2.88 4.85 3.80 3.58 3.94 0.53", "O 86 (Ga3) 2.88 4.08 5.58 5.31 5.76 0.08", "O 77 (Ga3) 2.89 5.37 5.56 5.19 5.75 0.30", "O 168 (In2Ga2) 2.97 1.99 3.10 3.02 3.28 0.77", "O 151 (Ga3) 3.08 5.69 5.01 4.71 5.19 0.33", "Ga 51 (4 O) 3.09 22.8 21.3 21.2 22.0 0.61", "O 103 (Ga3) 3.24 5.02 5.16 4.88 5.26 0.56", "Ga 39 (5 O) 3.28 15.2 21.3 21.5 22.0 0.61", "O 148 (InGa2) 3.46 4.81 5.04 -4.76 5.25 0.98", "Ga 63 (4 O) 3.61 -30.9 -28.4 -28.5 -29.5 0.95", "Ga 49 (4 O) 3.70 -12.2 -11.2 -11.3 -11.8 0.39", "O 130 (InGa2) 3.89 5.79 5.15 4.87 5.34 0.11"]}, "run_times": ["r²SCAN ground state, with core levels and field gradients, in VASP, 2 runs (180 atoms): 738 to 989 s each on 16 vCPUs (AMD EPYC, Intel Xeon).", "LAK ground state, with core levels and field gradients, in VASP (180 atoms): 1,085 s on 16 vCPUs (Intel Xeon).", "HSE06 ground state, with core levels and field gradients, in VASP (180 atoms): 3,880 s on 16 vCPUs (AMD EPYC)."]}